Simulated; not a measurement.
{"formula": "C13H11NOS", "space_group": "P2_1", "property": "spin–orbit splittings at the band edges", "method": {"name": "r²SCAN with spin–orbit coupling", "program": "dft", "known_error": "In our tests on 11 semiconductors with no atom heavier than tellurium, r²SCAN's split-off energies were typically 5% under the measured ones (in Carrier and Wei, arXiv:cond-mat/0403409), while its gaps are usually too narrow, and its spin splittings have had only one test against measurement (Sakano et al., arXiv:1205.3005)."}, "notes": ["The bands, and so the gap, were made self-consistent with spin–orbit coupling, with no atom moved.", "Coordinates of k are in the reciprocal axes of the conventional cell.", "The remaining notes are on the crystal's structure and ground state.", "In a crystal of molecules, the gap in r²SCAN+rVV10 was typically 35 to 45% narrower than by G₀W₀ in our tests."], "structure": {"cell": {"a": 5.668, "b": 8.423, "c": 10.851, "beta": 96.18}, "sites": [["C", "2a", 0.0076, 0, 0.163], ["C", "2a", 0.0555, 0.7734, 0.7031], ["C", "2a", 0.0941, 0.8687, 0.0861], ["C", "2a", 0.1305, 0.2689, 0.2224], ["C", "2a", 0.1484, 0.7095, 0.153], ["C", "2a", 0.1776, 0.5072, 0.7644], ["C", "2a", 0.1576, 0.1307, 0.1563], ["C", "2a", 0.2082, 0.6452, 0.6966], ["C", "2a", 0.3123, 0.9428, 0.0372], ["C", "2a", 0.3275, 0.1655, 0.602], ["C", "2a", 0.3322, 0.718, 0.2628], ["C", "2a", 0.4263, 0.2845, 0.5389], ["C", "2a", 0.4655, 0.1274, 0.7153], ["H", "2a", 0.0339, 0.345, 0.9949], ["H", "2a", -0.0197, 0.6634, 0.1798], ["H", "2a", 0.0799, 0.8786, 0.6484], ["H", "2a", 0.1595, 0.1111, 0.5688], ["H", "2a", 0.2105, 0.625, 0.0869], ["H", "2a", 0.2508, 0.3681, 0.2173], ["H", "2a", 0.295, 0.4067, 0.7586], ["H", "2a", 0.3512, 0.6515, 0.638], ["H", "2a", 0.3587, 0.3389, 0.4522], ["H", "2a", 0.4188, 0.0376, 0.7801], ["H", "2a", 0.457, 0.1746, 0.0578], ["O", "2a", 0.4486, 0.8785, 0.9718], ["N", "2a", 0.33, 0.0951, 0.078], ["S", "2a", 0.3135, 0.85, 0.3836]], "relaxed_in": "r²SCAN+rVV10", "starting_structure": "a measured one from the Crystallography Open Database"}, "values": {"r²SCAN_gap_without_the_coupling_eV": 3.65, "r²SCAN_gap_with_the_coupling_eV": 3.65, "valence_top_at": "near k = (0.33, 0, 0)", "conduction_bottom_at": "zone-boundary point k = (0.5, 0, −0.5)", "valence_spin_splitting_meV": 0, "conduction_spin_splitting_meV": 0, "conduction_spin_splitting_coefficient_α_eV_Å": "under 0.05"}, "ground_state": {"method": "r²SCAN+rVV10", "program": "dft", "energy_above_hull_meV_per_atom": 172, "magnetic_order": "none"}, "notes_on_the_results": {"notes": ["Without the coupling, neither edge is a threefold level that lies clear of the other bands, so no split-off energy is given.", "Spins at the valence edge: the band's two branches lie within 1 meV of each other. The edge lies 0.186 Å⁻¹ from the zone-boundary point k = (0.5, 0, 0), where time reversal makes them meet, and 2.8 meV higher than the band there. That is more than the splitting, so the edge has been moved by something else, and no linear coefficient describes it.", "Spins at the conduction edge: the band's two branches lie within 1 meV of each other. Near the zone-boundary point k = (0.5, 0, −0.5) they have no splitting that is linear in k, or one with a coefficient under 0.05 eV Å."]}, "run_times": {"this_property": ["r²SCAN single point, 2 runs (54 atoms): 13 s (24 k-points) and 28 s (90 k-points) on 16 vCPUs (Intel Xeon).", "r²SCAN single point with band energies, 2 runs (54 atoms, 24 k-points): 20 s (bands at 76 k-points) and 34 s (bands at 40 k-points) on 16 vCPUs.", "r²SCAN+SOC single point with band energies (54 atoms, 24 k-points, with a search for the band edges over many further k-points): 68 s on 16 vCPUs (AMD EPYC).", "Together these used 43 vCPU-minutes."]}}